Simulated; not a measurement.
{"fragment": "Mo((CH3)3CN)2(N(CH3)2)2", "formula": "MoC12H30N4", "covered_by": "Al*, 9 in the cell, or 5.4 a nm²", "face": "Mo(321)", "about": "Part of a network of reactions for the thermal atomic layer deposition of Mo on itself. The slab was cut from the crystal at rev-vdW-DF2's lattice (a = 3.149 Å), and is 8.2 Å thick, with its lowest 45% of atoms held. It has narrow (110) terraces, between close-packed steps. In rev-vdW-DF2's tests of this slab with Cl, CO and an adatom, a finer k-mesh than the energies' moved an energy of adsorption by up to 0.02 eV (0.9%), a wider cell (where the site was the same) by 0.010 eV (0.5%), and more held layers by 0.007 eV (0.4%), where the percentages are of those energies' mean size.", "method": "Plane-wave PAW DFT in our DFT code. rev-vdW-DF2 made the structures and vibrations, from starts that learned potentials proposed, and r²SCAN+rVV10, optB88-vdW and RPBE are single points on those structures. optB88-vdW is close kin to rev-vdW-DF2, so their agreement shows little. RPBE has no dispersion, so it binds large fragments too weakly, to the slab and to each other. A star marks what is adsorbed. Energies are electronic, with no zero-point energy unless they say so. PET-MAD ran with D3 dispersion. The slab is Mo99, with its lowest 45 atoms held, in a cell of 1.67 nm² by 30 Å, with a dipole correction. Its k-mesh is 2×2 shifted for structures and 2×2 shifted for energies, which are extrapolated from a Gaussian smearing of 0.2 eV. Each energy had a search for lower electronic states. rev-vdW-DF2's also tested for a magnet, and the other methods have spin only where it found one. In a bond or a structure the slab's atoms are marked (s) and the layer's (l), and z is from the slab's highest atom under the layer alone. Atoms count as bonded within 1.22 times the sum of their covalent radii plus 0.1 Å, and hollows of different stacking aren't told apart. Wavenumbers are with the slab held still, so by the reduced mass the stretch of a bond to one of its atoms is too low, by up to about half where that atom is much the lighter. The layer is held still too, so the stretch of a heavy atom's bond to one of its light atoms can be several times too low. The layer serves as the surface. Its atoms stay near their places in the lowest arrangement found in which all touch the slab, and none of the slab's moves by over about 1.8 Å. Each energy is taken against that layer alone. Whatever the equation names is added to the whole layer. Whether such a layer would form, or last at a process's temperature, isn't tested here.", "the_layer_alone_in_rev-vdW-DF2": {"copies_by_their_bonds": {"Al to 6 Mo": 9}, "contacts_of_bonding_length_between_copies": {"Al–Al": 9}}, "known_errors": ["Against 9 binding energies of H, O and small molecules on Ru, Rh and Ir, derived from measurements, the mean absolute error was 0.33 eV (29% of the mean size) in rev-vdW-DF2, 0.49 (43%) in r²SCAN+rVV10, 0.33 (29%) in optB88-vdW and 0.29 (25%) in RPBE. In rev-vdW-DF2, all of them were too strong. RPBE's error is mostly that of NH₃ and two alkanes, which it binds too weakly or not at all. In rev-vdW-DF2, 7 differences between them of over 0.2 eV (0.61 on average) were 25% off, and 100% had the right sign. So rev-vdW-DF2 missed our pass mark (0.2 eV and 25%, with differences under 50% off and 85% right in sign). Trends between faces are barely tested. No measured case had a halogen, a precursor or a large ligand, or was on Mo or a compound.", "In all 26 whole reactions that were checked against tabulated enthalpies (of metal halides, carbonyls and RuO₄), all four methods put the way from the gaseous precursor to the film too far uphill, by a mean 1.6 to 1.9 eV a molecule (47% to 57% of the mean size). Their spread doesn't show this error, and how it's shared among the steps is unknown.", "That check is of clean faces. Among spectators only two values were checked, water's binding among O on Ru and CO's barrier to burning among O on Rh (with 0.44 of a layer, against the measured 0.5), and the mean absolute error was 0.18 eV (20% of the mean size) in rev-vdW-DF2, 0.33 (37%) in r²SCAN+rVV10, 0.18 (21%) in optB88-vdW and 0.27 (30%) in RPBE. These are too few for a pass.", "A lower arrangement may exist. A fragment that is no step's reactant has seldom had such a start.", "Of 161 random states and tops on covered faces, a search twice as long from another seed found one lower by over 0.1 eV for 29 (18%), by 1.12 eV at most, and only a higher one for 25. It found one for 1 of the 2 that had none.", "In 14 random cases with no spin in the narrower cells, VASP's r²SCAN+rVV10 gave the saddles' heights over their two ends within 0.008 eV of this program's on average (1.0% of their mean size), and 0.04 eV at worst."], "search": "The learned potential PET-MAD relaxed 112 starts, and then 96 changes to the lowest. The starts brought the free molecule down onto the layer, and as that could bond its centre to the surface, 72 more were docked. Another learned potential relaxed the lowest again, with more starts. DFT relaxed 4 of the proposed structures.", "reaction": "Mo((CH3)3CN)2(N(CH3)2)2(g) → Mo((CH3)3CN)2(N(CH3)2)2*", "its_energy_eV": {"covered": {"rev-vdW-DF2": -2.97, "r²SCAN+rVV10": -3.42, "optB88-vdW": -3.03, "RPBE": 0.96, "range": "4.38 eV, 169% of their mean size (0.45 eV without RPBE)", "signs": "differ, but only by RPBE's"}, "clean": {"rev-vdW-DF2": -4.97, "r²SCAN+rVV10": -5.71, "optB88-vdW": -4.96, "RPBE": -0.73}}, "rise_from_the_clean_face_eV": {"rev-vdW-DF2": 2.0, "r²SCAN+rVV10": 2.29, "optB88-vdW": 1.93, "RPBE": 1.69, "range": "0.60 eV, 30% of their mean size (0.36 eV without RPBE)", "signs": "agree"}, "in_rev-vdW-DF2": {"bonded": "Mo to 2 Al and 3 Mo; N to 1 Al (×2); N to 1 Mo (×2)", "bonded_on_the_clean_face": "Mo to 5 Mo; N to 1 Mo (×4); C to 1 Mo; H to 1 Mo", "bonds_to_the_slab_Å": {"Mo1–Mo(s)": [2.69, 3.09, 3.09], "Mo1–Al(l)": [2.9, 2.98], "N15–Al(l)": [1.94], "N29–Mo(s)": [2.07], "N34–Al(l)": [1.94], "N43–Mo(s)": [2.19]}, "own_bonds_Å": {"C2–C6": 1.54, "C6–C7": 1.55, "C6–C11": 1.55, "Mo1–N15": 1.98, "C6–N15": 1.5, "C16–C20": 1.55, "C20–C21": 1.54, "C20–C25": 1.56, "Mo1–N29": 2.0, "C20–N29": 1.51, "Mo1–N34": 2.37, "C30–N34": 1.47, "N34–C35": 1.46, "Mo1–N43": 2.23, "C39–N43": 1.46, "N43–C44": 1.47}, "bader_charge_e": -2.0, "bader_charges_e": {"Mo1": 1.26, "C2": 0.03, "C6": 0.35, "C7": 0.01, "C11": 0.01, "N15": -1.39, "C16": 0.02, "C20": 0.32, "C21": 0.02, "C25": 0.01, "N29": -1.1, "C30": 0.3, "N34": -1.33, "C35": 0.29, "C39": 0.27, "N43": -1.09, "C44": 0.3}, "work_function_eV": {"the_layer_alone": 4.58, "with_it": 3.54}, "structure_Å": "Mo1 0.00 0.00 2.07; C2 -0.87 -1.53 5.19; H3 -1.11 -2.05 6.13; H4 0.10 -1.02 5.32; H5 -1.63 -0.76 5.02; C6 -0.81 -2.52 4.02; C7 -2.18 -3.25 3.92; H8 -2.08 -4.16 3.31; H9 -2.48 -3.58 4.93; H10 -2.99 -2.64 3.51; C11 0.16 -3.68 4.41; H12 1.07 -3.33 4.91; H13 0.43 -4.27 3.52; H14 -0.36 -4.35 5.11; N15 -0.45 -1.81 2.76; C16 -0.09 3.87 3.97; H17 -0.18 4.60 3.15; H18 0.37 4.39 4.82; H19 -1.10 3.57 4.28; C20 0.83 2.68 3.59; C21 0.77 1.73 4.80; H22 1.25 0.77 4.60; H23 1.25 2.19 5.67; H24 -0.28 1.53 5.07; C25 2.25 3.32 3.42; H26 2.66 3.15 2.41; H27 2.97 2.92 4.15; H28 2.21 4.41 3.56; N29 0.44 1.93 2.33; C30 2.46 -1.74 3.58; H31 2.14 -1.49 4.61; H32 3.55 -1.97 3.61; H33 1.95 -2.65 3.24; N34 2.21 -0.63 2.65; C35 3.16 0.41 3.01; H36 3.05 0.72 4.07; H37 4.21 0.03 2.95; H38 3.06 1.28 2.36; C39 -3.15 -0.48 2.44; H40 -2.90 -1.39 1.88; H41 -4.19 -0.10 2.18; H42 -3.25 -0.73 3.51; N43 -2.15 0.57 2.23; C44 -2.44 1.59 3.25; H45 -1.88 2.49 3.05; H46 -2.21 1.21 4.27; H47 -3.52 1.84 3.24; Mo(s) -0.05 -0.44 -0.58; Mo(s) -2.08 1.21 0.14; Mo(s) 0.29 2.55 0.36; Al(l) -0.21 -2.71 1.06; Al(l) 2.37 -1.32 0.84"}, "doubts": ["Some of these results are doubtful; see the notes after them."], "notes_on_the_results": {"doubts": ["In rev-vdW-DF2 3 of 7 starts of Mo((CH3)3CN)2(N(CH3)2)2* on the clean face didn't stay as they were. The lowest of those became Mo((CH3)3CN)2(N(CH3)2)* + N(CH3)2*, 1.67 eV below the given state, which may be short-lived."]}, "run_times": ["a search for a fragment's layers with the learned potential PET-MAD (135 atoms): 2,510 s on 16 vCPUs (Intel Xeon).", "anneals by molecular dynamics, and relaxations with a learned potential, and not DFT (108 atoms): 92 s on one shared H100.", "relaxations with a learned potential, and not DFT, 2 runs (108 to 155 atoms): 2 to 48 s each on one shared H100.", "rev-vdW-DF2 relaxation of a slab in our DFT code, 6 runs (108 to 155 atoms): 187 to 2,611 s each on 16 vCPUs (AMD EPYC, Intel Xeon).", "rev-vdW-DF2 single point on a slab in our DFT code, with a search for lower electronic states, 4 runs (108 to 155 atoms): 51 to 1,089 s each on 16 vCPUs (AMD EPYC, Intel Xeon).", "a search for a fragment's poses with the learned potential PET-MAD (155 atoms): 5,579 s on 16 vCPUs (Intel Xeon).", "r²SCAN+rVV10 single point on a slab in our DFT code, with a search for lower electronic states, 2 runs (108 to 155 atoms): 274 to 441 s each on 16 vCPUs (AMD EPYC).", "optB88-vdW single point on a slab in our DFT code, with a search for lower electronic states, 2 runs (108 to 155 atoms): 103 to 291 s each on 16 vCPUs (AMD EPYC, Intel Xeon).", "RPBE single point on a slab in our DFT code, with a search for lower electronic states, 2 runs (108 to 155 atoms): 67 to 115 s each on 16 vCPUs (AMD EPYC).", "rev-vdW-DF2 force constants of an adsorbate by finite differences in our DFT code, 8 runs (155 atoms): 1,401 to 6,035 s each on 16 vCPUs (AMD EPYC, Intel Xeon)."]}